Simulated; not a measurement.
{"material": "amorphous Zr₃₀Cu₂₀Ni₂₀Nb₁₅Ti₁₅", "nominal_atomic_percent": {"Cu": 20.0, "Nb": 15.0, "Ni": 20.0, "Ti": 15.0, "Zr": 30.0}, "how_its_cells_were_made": "The learned potential PET-MAD-S 1.6 cooled 6 melts of about 100 atoms (starting temperature 1700 to 2100 K) at 13 to 17 K/ps, with its pressure corrected to DFT's, to 45% of their starting temperature, and then to 300 K in a few ps. VASP, in r²SCAN at one k-point, without spin, then relaxed each glass's atoms and volume at 0 K. So fast a quench leaves more disorder than a real glass has, and the composition may really crystallise or unmix.", "cell": "Number 4 of 6. One cell's values scatter about the glass's.", "atoms_in_the_cell": {"Cu": 21, "Nb": 15, "Ni": 20, "Ti": 15, "Zr": 30}, "structure": {"method": "A learned potential's quench, relaxed in r²SCAN by VASP.", "cubic_cell_side_angstrom": 11.885, "positions_angstrom": {"Cu": [[2.92, 0.89, 10.96], [4.78, 6.52, 5.59], [7.64, 3.23, 6.25], [8.95, 5.84, 11.09], [2.29, 6.87, 4.23], [4.34, 7.18, 7.76], [5.36, 9.36, 6.32], [2.61, 1.25, 1.59], [4.89, 11.44, 10.09], [6.22, 3.11, 10.12], [6.76, 5.81, 2.96], [4.4, 10.46, 4.11], [3.38, 8.62, 2.87], [1.24, 3.74, 2.12], [2.48, 6.42, 1.81], [9.69, 4.94, 5.91], [3.66, 3.26, 10.75], [4.38, 6.14, 3.28], [9.36, 0.44, 4.06], [8.17, 9.32, 5.78], [2.7, 4.54, 4.13]], "Nb": [[8.55, 9.93, 3.34], [6.48, 10.84, 2.04], [8.75, 2.53, 10.71], [0.18, 0.88, 5.57], [8.74, 9.07, 10.31], [7.55, 0.14, 10.89], [11.6, 9.41, 9.99], [3.19, 0.3, 6.06], [0.57, 10.66, 7.51], [0.75, 8.66, 2.66], [1.06, 5.36, 11.76], [2.63, 2.93, 6.53], [11.79, 6.07, 2.49], [6.4, 9.68, 11.53], [7.84, 7.93, 1.26]], "Ni": [[9.17, 5.99, 2.0], [10.22, 8.31, 2.66], [11.41, 5.65, 7.6], [0.13, 8.14, 7.46], [11.27, 2.27, 9.57], [9.94, 2.47, 5.47], [2.33, 8.52, 8.74], [5.18, 4.96, 11.17], [10.46, 1.16, 11.83], [3.12, 10.82, 8.04], [9.44, 2.39, 7.97], [7.29, 1.81, 4.36], [5.23, 1.89, 6.29], [9.59, 7.29, 6.54], [4.03, 8.81, 10.94], [5.33, 11.54, 7.59], [6.28, 3.18, 2.51], [7.26, 5.57, 5.5], [0.37, 0.07, 10.31], [11.0, 10.92, 2.9]], "Ti": [[2.33, 10.5, 10.19], [10.92, 9.95, 5.07], [9.38, 0.22, 6.49], [9.83, 7.1, 8.94], [4.86, 9.24, 8.84], [1.36, 1.16, 8.38], [0.74, 6.81, 9.46], [4.13, 1.6, 8.65], [10.89, 4.57, 9.95], [9.86, 9.48, 7.62], [8.81, 7.03, 4.19], [2.2, 2.02, 3.91], [7.37, 10.41, 8.28], [11.57, 3.27, 7.28], [1.78, 8.25, 0.03]], "Zr": [[6.62, 6.9, 10.15], [2.68, 8.88, 6.02], [1.85, 3.98, 9.09], [4.97, 7.27, 0.92], [3.9, 4.0, 1.52], [6.03, 8.33, 3.82], [0.94, 2.38, 11.62], [11.74, 7.14, 5.16], [7.17, 4.55, 0.64], [5.37, 3.98, 4.79], [8.17, 1.4, 1.76], [9.56, 10.56, 0.65], [0.1, 4.0, 4.63], [8.32, 4.75, 8.32], [1.74, 11.01, 3.79], [7.06, 1.5, 8.18], [3.48, 6.4, 10.13], [8.69, 3.9, 3.64], [6.64, 11.5, 5.32], [2.16, 5.85, 6.82], [10.77, 7.47, 0.13], [11.41, 1.55, 2.71], [10.4, 3.95, 0.92], [4.85, 1.18, 3.32], [9.92, 11.83, 9.3], [0.81, 11.07, 0.75], [5.36, 1.48, 0.24], [3.8, 10.61, 1.08], [7.02, 7.4, 7.19], [5.24, 4.48, 7.98]]}}, "density": {"method": "The volume that VASP's r²SCAN gave after the learned potential's quench.", "known_error": "Against 31 measured amorphous metals it was 3% high on average, and its root-mean-square error in a change was 9%.", "g_per_cm3": 7.28}, "resistivity": {"method": "Calculated by the Kubo–Greenwood formula, in r²SCAN without spin, by our plane-wave PAW DFT code, at 500 eV on a shifted 3×3×3 mesh. The formula's delta function is broadened to a half-width of 0.1 eV at 1/e of its height. The conductivity is averaged over the axes. The structure is VASP's relaxed one, with no thermal motion, so the temperature enters only by the Fermi function. Spin–orbit coupling, localisation beyond the cell, and a real sample's impurities, voids and surfaces are left out.", "known_error": "It narrowly missed our bar on 93 measured amorphous metals with under 40% of Mn, Fe and Co. It was about 10% low on average, and the root-mean-square error of the logarithm was 26% (32% among films), against 53% for one constant. By a split made afterwards, the 71 that are based on transition metals give 21% against 28%, with 83% of clearly different pairs in the right order, where our bar is 85%. All ten that measure over 300 µΩ cm came out at 0.4 to 0.7 of that. Only one of the 93 held nitrogen, and none was a boride or phosphide of an early transition metal.", "at_300_k_microohm_cm": 165.0, "at_other_broadenings_microohm_cm": {"0.05 eV": 172.0, "0.2 eV": 161.0, "0.4 eV": 152.0}, "notes_on_the_results": {"cautions": ["Among the checked alloys that were calculated at 100 to 200 µΩ cm, one constant did as well as this method (22%), so a small difference from another such alloy may not be real."]}}, "density_of_states": {"method": "Our sums over the same levels, in r²SCAN without spin, by our plane-wave PAW DFT code, each broadened by exp(−x²/s²) with s = 0.15 eV, and counting both spins.", "known_error": "It wasn't checked against measurements. A measured Sommerfeld coefficient is larger than the bare one, by the electrons' coupling to vibrations and spins.", "at_the_fermi_level_per_ev_and_atom": 0.89}, "run_times": ["r²SCAN ground state and Kubo–Greenwood sums in our DFT code (101 atoms): 358 s on 16 vCPUs (AMD EPYC)."]}